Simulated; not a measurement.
{"formula": "Sr2Rh4SnGe3", "space_group": "P-4m2", "property": "Bader charges", "method": {"name": "r²SCAN, with Bader's analysis of the density", "program": "our DFT code", "known_error": "In our tests on over 100 crystals, our DFT code's and VASP's mean charges of an element differed by 0.01 e in the median, and by about 0.3 e at most, in perchlorates, where our DFT code's match a calculation with all the electrons."}, "notes": ["Sites are numbered by element in the order of the structure's list, and are given only where an element's atoms differ by 0.05 e or more.", "A Bader charge is not an oxidation state: in a salt it's usually smaller, and in an alloy it also counts how the atoms share the space.", "Our own script averages the atoms' charges, and gives any maximum of the density on a bond between two like atoms of a non-metal or metalloid to those atoms.", "Electrons between the atoms, as in an electride, count as an atom's unless the density has a maximum there.", "The values leave out spin–orbit coupling."], "values": {"mean_charges_e": {"Sr": 1.4, "Rh": -0.8, "Sn": 0.41, "Ge": 0.0}, "charges_of_unlike_sites_e": {"Rh1": -0.62, "Rh2": -0.62, "Rh3": -0.99}, "mean_basin_volumes_Å3": {"Sr": 17.6, "Rh": 21.5, "Sn": 19.9, "Ge": 18.0}}, "structure": {"cell": {"a": 4.326, "c": 10.412}, "sites": [["Sr", "2g", 0, 0.5, 0.2437], ["Rh", "1a", 0, 0, 0], ["Rh", "1b", 0.5, 0.5, 0], ["Rh", "2g", 0, 0.5, 0.6389], ["Sn", "1c", 0.5, 0.5, 0.5], ["Ge", "1d", 0, 0, 0.5], ["Ge", "2g", 0, 0.5, 0.8805]], "relaxed_in": "r²SCAN", "starting_structure": "a calculated one from the Alexandria database"}, "ground_state": {"method": "r²SCAN", "program": "our DFT code", "energy_above_hull_meV_per_atom": 76, "magnetic_order": "none"}, "run_times": {"this_property": ["Our DFT code, r²SCAN single point with Bader charges (10 atoms, 432 k-points): 73 s on 4 vCPUs (Intel Xeon)."]}}